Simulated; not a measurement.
{"formula": "Sr2YMnS5", "space_group": "Cmc2_1", "property": "altermagnetism and spin splitting", "method": {"name": "r²SCAN", "program": "dft", "known_error": "Its classing of a given order agreed with a second analysis for all 137 antiferromagnets in our tests, so it is as sure as the calculated order and structure."}, "notes": ["The remaining notes are on the crystal's structure and ground state.", "r²SCAN can choose the wrong magnetic order, or give one to a crystal that really has none."], "caution": "The crystal's structure or ground state is in some doubt; see the notes after the results.", "structure": {"cell": {"a": 4.057, "b": 17.403, "c": 12.193}, "sites": [["Sr", "4a", 0, 0.1199, 0], ["Sr", "4a", 0, 0.1245, 0.3509], ["Y", "4a", 0, 0.1998, 0.6593], ["Mn", "4a", 0, 0.4468, 0.2518], ["S", "4a", 0, 0.0324, 0.6676], ["S", "4a", 0, 0.3038, 0.0125], ["S", "4a", 0, 0.3185, 0.3159], ["S", "4a", 0, 0.3497, 0.6748], ["S", "4a", 0, 0.4993, 0.9159]], "relaxed_in": "r²SCAN", "starting_structure": "a calculated one from the Alexandria database"}, "values": {"is_altermagnet": false, "largest_spin_moment_within_a_sphere_μB": 3.44, "best_other_order_less_best_altermagnet_meV_per_magnetic_atom": -36}, "ground_state": {"method": "r²SCAN", "program": "dft", "energy_above_hull_meV_per_atom": 60, "magnetic_order": "antiferromagnetic"}, "notes_on_the_results": {"notes": ["In the calculated order, spins are opposed in all of the Mn–Mn pairs at 4.06 Å. The real crystal's pattern can be another.", "It isn't an altermagnet, since a translation takes one spin's atoms to the other's, which makes the two spins' bands the same at every k-point. Of the orders that were searched, the best altermagnet lies 36 meV per Mn higher. That compares the best order of each sort on the structure and k-points of the search's rougher runs, and so leaves out what each gains by relaxing.", "The remaining notes are on the crystal's structure and ground state.", "Against the structure on which the magnetic orders were first compared, the lowest one's relaxation strains the crystal by up to 1.3% and shifts atoms by up to 0.14 Å.", "Calculated moments can open a gap as narrow as this crystal's in one that is really a metal, as r²SCAN's do in TaSe₂, though a real gap may also be wider."]}}